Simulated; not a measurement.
{"formula": "SrCa4O5", "space_group": "C2/m", "property": "point defect", "of": {"defect": "Sr on Ca's site", "site": ["Ca", "4i", 0.399, 0, 0.5952]}, "method": {"name": "HSE06 supercell at one k-point, with the atoms held where r²SCAN left them after a search in PBEsol, and corrected for its size", "program": "VASP 6.6.1, with our DFT code for the band gap and the permittivities, and pydefect 0.10.1 for the correction"}, "notes": ["An electron that might trap itself beside it wasn't sought.", "The remaining notes are on the crystal's structure and ground state.", "The gap in r²SCAN is typically 20 to 30% too narrow, by our tests."], "caution": "Some of these results are doubtful; see the notes after them.", "structure": {"cell": {"a": 11.429, "b": 3.44, "c": 8.452, "beta": 119.49}, "sites": [["Sr", "2a", 0, 0, 0], ["Ca", "4i", 0.1979, 0, 0.7962], ["Ca", "4i", 0.399, 0, 0.5952], ["O", "2c", 0, 0, 0.5], ["O", "4i", 0.2039, 0, 0.3082], ["O", "4i", 0.3951, 0, 0.1074]], "relaxed_in": "r²SCAN", "starting_structure": "a calculated one from the Alexandria database"}, "values": {"stable_charges": null, "transition_levels": null}, "ground_state": {"method": "r²SCAN", "program": "our DFT code", "energy_above_hull_meV_per_atom": 20, "magnetic_order": "none"}, "notes_on_the_results": {"notes": ["Charges from +2 to −2 were calculated, in a supercell of 80 atoms whose images lie 10.9 Å apart. There, at one mean-value k-point, away from Γ, VASP relaxed 18 defect structures with PBEsol, and then, with r²SCAN, the best at each charge that the defect held. A relaxation stops, often at its first step in the second functional, once it is predicted to gain under 4 meV more in the first or 8 meV in the second, and that gain is counted. One that runs out of steps may have up to 50 meV left. The size correction (after Kumagai and Oba) uses a static permittivity of 15.0 to 16.1 by axis. Of two sites it is on the one that is lowest at a charge of 0, by 0.01 eV in PBEsol. Its other charges were started only there, and on another site its levels may differ.", "VASP then ran HSE06 on two of the defect's structures and on the perfect cell, with the atoms held. Those are the states that were stable in r²SCAN or might become so, and the hybrid hasn't tested any other charge. The valence-band top is the perfect cell's highest level, moved by r²SCAN's step from its k-point to the true top, and the gap of 5.2 eV is HSE06's by our DFT code.", "Its levels in HSE06 aren't settled, since the study in r²SCAN, with self-interaction taken out, traps a hole on it, and the hybrid binds it less than that study does, and by under 0.6 eV if at all, on a structure from that study.", "Counting from the valence-band top, the study from r²SCAN's energies, in the same gap, has (+1/0) at 0.36 eV. That study's energy at a charge of +1 isn't plain r²SCAN's, whose self-interaction tends to spread a carrier. The trapped hole's energy is taken from its orbital, as calculated in the same structure without that carrier. Not all of that study's levels are settled.", "These further numbers aren't settled. By HSE06's own states, at +1 and 0, (+1/0) lies 0.10 eV inside the valence band, and the charge is 0 throughout the gap."], "on_the_method": {"known_error": "This sort of defect wasn't checked systematically, but donors' levels deeper than 0.1 eV were 0.3 eV from measured ones on average, and anion vacancies' 0.5 eV."}}, "run_times": {"this_property": ["Our DFT code, r²SCAN single point (10 atoms, 81 k-points): 8 s on 4 vCPUs (AMD EPYC).", "Our DFT code, HSE06 single point (10 atoms, 36 k-points): 27 s on 16 vCPUs (AMD EPYC).", "Our DFT code, r²SCAN single point with band energies (10 atoms, 144 k-points, bands at 4 k-points): 10 s on 4 vCPUs (AMD EPYC).", "Our DFT code, r²SCAN DFPT Γ-point phonons, permittivity and Born charges with their ground state (10 atoms, 81 k-points, further k-points of its own for the field's response): 19 s on 16 vCPUs (AMD EPYC).", "pydefect, finite-size charge corrections, 20 runs: 2 to 5 s each on 4 vCPUs, summing to 46 s.", "Its runs, timed or not, include those on the perfect crystal, and the semilocal search for the defect's structures."]}}